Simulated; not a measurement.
{"material": "NiP on InAlAs₂(001)", "family": "metallic compounds on III–V and II–VI semiconductors", "design": {"semiconductor": "InAlAs2", "face": "(001)", "contact": "NiP"}, "name": "NiP on InAlAs₂(001)", "semiconductor": "InAlAs2", "semiconductor_face": "(001)", "contact": "NiP", "contact_structure": "relaxed from COD 1537574", "contact_space_group": "Pbca", "spin": "none, so any magnetic order is left out", "terminating_element": null, "segregated_element": null, "method": "Periodic cells of alternating semiconductor and contact, each with two interfaces and its own orientation of the contact, which takes the strain. The learned potential PET-MAD chose each cell's endings and arrangement. Our DFT code then relaxed all but the semiconductor's middle in r²SCAN (PAW, 480 eV). A barrier joins r²SCAN's Fermi level to the bulk's HSE06 band edges through the electrostatic potential in that middle, with spin–orbit coupling in the valence edge. It and the interface energy are means of the cell's two interfaces. The interface energy is against the bulk semiconductor and the strained contact, whose strain energy is the learned potential's, at the chemical potentials given, which are in the middle of any range that is left free, and against the pure element for any added atoms. That with no reservoir has each cell at the potentials that favour it least, of those that the two crystals allow with the difference between the two mixed elements held as given. A relaxation has settled once its forces are under 0.12 eV/Å and the next step promises under 0.03 eV, or once they are under 0.35 eV/Å and two steps have gained under 0.03 eV.", "check_against_measurements": {"summary": "This method failed its comparison with measurements on such contacts. Against 47 published barriers of cleanly laid contacts on III–V crystals, nearly all pure metals and two on an antimony-covered face, it was 0.30 eV off (root mean square), and 0.19 eV too low on average. The difference between two contacts on one crystal was 0.22 eV off, which is worse than the 0.17 eV of predicting none, though the difference between two semiconductors under one metal did beat that. These compounds, the ordered alloys and interface energies are unchecked. So these values are this method's, and aren't known to be a real contact's.", "properties": {}}, "notes": ["arsenic's chemical potential is against its layers as r²SCAN relaxed them, which lie much further apart than in grey arsenic", "every interface is clean and at 0 K; the search lets the outer 3 to 4 Å of each crystal mix, which for a reactive metal can take up most or all of the contact, as that may be only 11 Å thick", "the search is short and can miss the lowest arrangement, and the barriers have no image lowering or band bending", "the k-mesh is shifted to leave out the zone's centre, so states at a band's very edge aren't sampled; a negative barrier means that the Fermi level lies in the band, and its size is rough", "VASP supplied the band edges' small steps from the k-mesh to the true extrema, and the spin–orbit shift", "the two mixed elements' chemical potentials differ as the energies of formation of InAs and AlAs do, or as nearly as the contact allows", "InAlAs₂ is an ordered crystal, which stands for the alloy with equal parts"], "caution": "Some of these results are doubtful; see the notes after them.", "electron_barrier_eV": 0.67, "hole_barrier_eV": 0.69, "hse06_band_gap_eV": 1.36, "interface_energy_J_per_m2": 1.14, "interface_energy_with_no_reservoir_J_per_m2": 1.39, "values_are": "means over the cells", "cells_without_a_result": 0, "barrier_standard_error_eV": 0.07, "barrier_standard_error_is": "from the 0.14 eV by which such a contact's cells usually scatter", "chemical_potentials_against_the_elements_eV": {"In": -0.37, "Al": -0.85, "As": -0.37, "Ni": -0.47, "P": -0.47}, "cells": [{"contact_face": "(001)", "contact_strains_percent": [4.8, -1.2], "area_angstrom2": 103.6, "formula": "Al24As48In30Ni48P46", "electron_barrier_eV": 0.69, "hole_barrier_eV": 0.67, "interface_energy_J_per_m2": 1.13, "rough_electron_barriers_at_the_semiconductors_upper_and_lower_faces_from_the_field_in_its_middle_eV": [0.77, 0.6], "k_mesh": [4, 2, 1], "largest_force_eV_per_angstrom": 0.042, "relaxation_settled": true, "thickest_mixed_layer_angstrom": 0.0, "contact_atoms": 94, "contact_atoms_over_3.6_angstrom_from_the_semiconductors": 60, "structure_from_the_learned_potential": {"lattice_angstrom": [[8.311, 0.0, 0.0], [0.0, 12.467, 0.0], [-1.031, -1.782, 37.3]], "species": ["P", "P", "P", "P", "P", "P", "P", "P", "P", "P", "P", "P", "Ni", "Ni", "Ni", "Ni", "Ni", "Ni", "Ni", "Ni", "Ni", "Ni", "Ni", "Ni", "P", "P", "P", "P", "P", "In", "In", "In", "In", "In", "In", "As", "As", "As", "As", "As", "As", "Al", "Al", "Al", "Al", "Al", "Al", "As", "As", "As", "As", "As", "As", "In", "In", "In", "In", "In", "In", "As", "As", "As", "As", "As", "As", "Al", "Al", "Al", "Al", "Al", "Al", "As", "As", "As", "As", "As", "As", "In", "In", "In", "In", "In", "In", "As", "As", "As", "As", "As", "As", "Al", "Al", "Al", "Al", "Al", "Al", "As", "As", "As", "As", "As", "As", "In", "In", "In", "In", "In", "In", "As", "As", "As", "As", "As", "As", "Al", "Al", "Al", "Al", "Al", "Al", "As", "As", "As", "As", "As", "As", "In", "In", "In", "In", "In", "In", "P", "P", "P", "P", "P", "Ni", "Ni", "Ni", "Ni", "Ni", "Ni", "Ni", "Ni", "Ni", "Ni", "Ni", "Ni", "P", "P", "P", "P", "P", "P", "P", "P", "P", "P", "P", "P", "Ni", "Ni", "Ni", "Ni", "Ni", "Ni", "Ni", "Ni", "Ni", "Ni", "Ni", "Ni", "P", "P", "P", "P", "P", "P", "P", "P", "P", "P", "P", "P", "Ni", "Ni", "Ni", "Ni", "Ni", "Ni", "Ni", "Ni", "Ni", "Ni", "Ni", "Ni"], "cartesian_positions_angstrom": [[2.034, 6.714, -14.799], [7.519, 4.684, -14.744], [4.767, 8.806, -14.725], [4.827, 2.488, -14.703], [2.161, 0.352, -14.612], [7.467, 11.294, -14.517], [2.117, 9.474, -13.655], [4.977, 5.485, -13.638], [7.308, 8.042, -13.629], [7.811, 1.322, -13.578], [1.865, 3.855, -13.587], [4.733, 12.04, -13.476], [3.993, 3.583, -12.98], [0.021, 9.964, -13.017], [2.91, 5.895, -12.931], [4.278, 9.886, -12.886], [1.599, 1.688, -12.906], [7.12, 5.905, -12.884], [1.057, 7.535, -12.976], [7.962, 3.504, -12.87], [2.452, 11.554, -12.837], [5.786, 1.746, -12.889], [5.186, 7.57, -12.718], [6.901, 12.024, -12.415], [0.832, 5.329, -12.041], [6.312, 9.632, -11.997], [3.066, 8.003, -11.862], [5.94, 3.731, -11.813], [0.762, 12.355, -11.74], [6.132, 6.203, -10.452], [2.346, 10.372, -10.411], [1.99, 2.035, -10.384], [6.2, 1.502, -10.232], [2.034, 6.327, -9.961], [6.395, 10.971, -9.843], [4.076, 1.993, -8.694], [8.277, 2.126, -8.671], [4.23, 6.164, -8.592], [8.124, 6.319, -8.596], [4.198, 10.401, -8.54], [0.28, 10.406, -8.598], [0.092, 0.05, -7.278], [8.243, 4.181, -7.288], [8.319, 8.367, -7.235], [4.135, 0.012, -7.211], [4.124, 4.055, -7.284], [4.188, 8.285, -7.251], [6.277, 0.005, -5.94], [6.189, 4.144, -5.916], [6.246, 8.321, -5.897], [2.095, 0.013, -5.856], [2.035, 4.155, -5.943], [2.101, 8.297, -5.912], [6.233, 10.389, -4.298], [6.233, 2.078, -4.298], [6.233, 6.233, -4.298], [2.078, 10.389, -4.298], [2.078, 2.078, -4.298], [2.078, 6.233, -4.298], [0.0, 10.389, -2.695], [0.0, 2.078, -2.695], [0.0, 6.233, -2.695], [4.156, 10.389, -2.695], [4.156, 2.078, -2.695], [4.156, 6.233, -2.695], [0.0, 0.0, -1.348], [8.311, 4.156, -1.348], [8.311, 8.311, -1.348], [4.156, 0.0, -1.348], [4.156, 4.156, -1.348], [4.156, 8.311, -1.348], [6.233, 0.0, 0.0], [6.233, 4.156, 0.0], [6.233, 8.311, 0.0], [2.078, 0.0, 0.0], [2.078, 4.156, 0.0], [2.078, 8.311, 0.0], [6.233, 10.389, 1.603], [6.233, 2.078, 1.603], [6.233, 6.233, 1.603], [2.078, 10.389, 1.603], [2.078, 2.078, 1.603], [2.078, 6.233, 1.603], [0.0, 10.389, 3.206], [0.0, 2.078, 3.206], [0.0, 6.233, 3.206], [4.156, 10.389, 3.206], [4.156, 2.078, 3.206], [4.156, 6.233, 3.206], [0.0, 0.0, 4.554], [8.311, 4.156, 4.554], [8.311, 8.311, 4.554], [4.156, 0.0, 4.554], [4.156, 4.156, 4.554], [4.156, 8.311, 4.554], [6.234, 0.003, 5.916], [6.228, 4.133, 5.892], [6.236, 8.308, 5.926], [2.078, -0.018, 5.894], [2.083, 4.161, 5.881], [2.073, 8.3, 5.906], [2.117, 2.081, 7.463], [6.216, 6.196, 7.498], [2.082, 6.217, 7.507], [2.028, 10.378, 7.508], [6.224, 2.081, 7.536], [6.239, 10.401, 7.538], [0.056, 2.107, 9.064], [-0.007, 6.159, 9.091], [4.115, 10.388, 9.095], [4.151, 6.179, 9.132], [4.132, 2.088, 9.14], [8.306, 10.414, 9.185], [8.273, 8.231, 10.404], [4.1, 8.298, 10.402], [0.106, 4.11, 10.493], [4.071, 12.45, 10.462], [4.174, 4.135, 10.554], [0.035, 0.116, 10.489], [2.04, 8.205, 11.722], [6.168, 8.313, 11.761], [6.183, 0.054, 11.695], [6.342, 4.024, 11.807], [2.109, 4.086, 12.016], [2.079, 0.146, 11.944], [1.376, 10.354, 13.074], [6.83, 10.452, 13.168], [6.325, 6.195, 13.272], [2.159, 6.262, 13.546], [5.86, 1.969, 13.472], [2.38, 2.106, 13.878], [8.188, 6.896, 15.113], [7.859, 1.227, 15.13], [5.029, 4.867, 15.108], [5.445, 10.992, 15.254], [2.306, 9.528, 15.287], [4.41, 2.768, 15.545], [2.066, 7.33, 15.94], [7.576, 11.56, 16.107], [6.322, 7.474, 16.232], [0.318, 2.991, 16.323], [1.451, 0.631, 16.093], [3.421, 11.393, 16.19], [0.204, 8.965, 16.174], [3.131, 5.085, 16.165], [7.074, 5.042, 16.092], [4.32, 9.066, 16.182], [5.702, 0.702, 16.096], [0.933, 5.23, 16.747], [3.55, 1.083, 16.786], [6.487, 9.585, 16.828], [6.461, 2.909, 16.752], [4.144, 6.945, 16.874], [1.261, 10.952, 16.862], [3.858, 3.572, 17.614], [1.132, 7.917, 17.936], [6.565, 12.448, 17.97], [1.101, 1.786, 17.956], [6.555, 6.109, 17.977], [3.922, 10.228, 18.034], [5.765, 3.89, 18.708], [0.252, 12.231, 18.848], [3.207, 8.236, 18.648], [1.766, 3.942, 18.438], [4.443, 12.31, 18.656], [7.332, 8.185, 18.705], [3.133, 1.897, 19.002], [6.049, 10.383, 18.935], [0.376, 6.033, 18.948], [7.391, 1.986, 18.948], [1.896, 10.344, 19.006], [4.582, 6.159, 19.006], [5.288, 1.672, 19.773], [8.134, 10.002, 19.844], [2.509, 5.683, 19.755], [2.289, 12.443, 19.895], [5.162, 8.275, 19.808], [7.78, 4.109, 19.769], [5.233, 4.814, 20.724], [8.036, 0.796, 20.814], [2.478, 8.996, 20.76], [2.295, 3.269, 20.605], [5.166, 11.356, 20.765], [7.8, 7.224, 20.747], [0.297, 2.89, 21.552], [3.098, 11.153, 21.583], [5.706, 6.905, 21.539], [4.351, 2.776, 21.532], [7.326, 11.232, 21.618], [1.615, 6.914, 21.507], [5.904, 0.809, 21.835], [0.236, 9.053, 21.939], [3.167, 4.961, 21.88], [1.641, 0.659, 22.039], [4.467, 9.116, 21.882], [7.198, 4.951, 21.854]]}, "structure_relaxed_in_r2scan": {"lattice_angstrom": [[8.311, 0.0, 0.0], [0.0, 12.467, 0.0], [-0.968, -1.793, 37.306]], "species": ["P", "P", "P", "P", "P", "P", "P", "P", "P", "P", "P", "P", "Ni", "Ni", "Ni", "Ni", "Ni", "Ni", "Ni", "Ni", "Ni", "Ni", "Ni", "Ni", "P", "P", "P", "P", "P", "In", "In", "In", "In", "In", "In", "As", "As", "As", "As", "As", "As", "Al", "Al", "Al", "Al", "Al", "Al", "As", "As", "As", "As", "As", "As", "In", "In", "In", "In", "In", "In", "As", "As", "As", "As", "As", "As", "Al", "Al", "Al", "Al", "Al", "Al", "As", "As", "As", "As", "As", "As", "In", "In", "In", "In", "In", "In", "As", "As", "As", "As", "As", "As", "Al", "Al", "Al", "Al", "Al", "Al", "As", "As", "As", "As", "As", "As", "In", "In", "In", "In", "In", "In", "As", "As", "As", "As", "As", "As", "Al", "Al", "Al", "Al", "Al", "Al", "As", "As", "As", "As", "As", "As", "In", "In", "In", "In", "In", "In", "P", "P", "P", "P", "P", "Ni", "Ni", "Ni", "Ni", "Ni", "Ni", "Ni", "Ni", "Ni", "Ni", "Ni", "Ni", "P", "P", "P", "P", "P", "P", "P", "P", "P", "P", "P", "P", "Ni", "Ni", "Ni", "Ni", "Ni", "Ni", "Ni", "Ni", "Ni", "Ni", "Ni", "Ni", "P", "P", "P", "P", "P", "P", "P", "P", "P", "P", "P", "P", "Ni", "Ni", "Ni", "Ni", "Ni", "Ni", "Ni", "Ni", "Ni", "Ni", "Ni", "Ni"], "cartesian_positions_angstrom": [[1.933, 6.786, -14.824], [7.482, 4.632, -14.768], [4.775, 8.756, -14.714], [4.787, 2.518, -14.683], [2.165, 0.367, -14.614], [7.427, 11.248, -14.508], [2.027, 9.521, -13.612], [4.928, 5.449, -13.667], [7.218, 7.963, -13.631], [7.8, 1.32, -13.498], [1.836, 3.853, -13.555], [4.722, 11.996, -13.368], [3.978, 3.581, -12.926], [-0.12, 9.818, -13.059], [2.857, 5.908, -13.007], [4.186, 9.834, -12.881], [1.597, 1.723, -12.912], [7.08, 5.883, -12.935], [0.988, 7.493, -12.934], [7.919, 3.512, -12.886], [2.438, 11.626, -12.786], [5.724, 1.67, -12.897], [5.114, 7.512, -12.763], [6.905, 11.966, -12.379], [0.788, 5.326, -12.042], [6.222, 9.663, -11.97], [3.015, 7.943, -11.863], [5.912, 3.618, -11.743], [0.754, 12.459, -11.692], [6.088, 6.21, -10.512], [2.372, 10.446, -10.441], [2.062, 2.153, -10.424], [6.206, 1.446, -10.209], [2.007, 6.306, -9.947], [6.394, 10.967, -9.813], [4.093, 1.989, -8.672], [8.316, 2.126, -8.701], [4.223, 6.158, -8.598], [8.079, 6.303, -8.616], [4.193, 10.394, -8.529], [0.307, 10.397, -8.62], [0.115, 0.051, -7.3], [8.246, 4.168, -7.299], [8.31, 8.353, -7.253], [4.146, 0.007, -7.199], [4.14, 4.057, -7.272], [4.181, 8.272, -7.245], [6.299, 0.003, -5.936], [6.202, 4.145, -5.903], [6.245, 8.323, -5.893], [2.1, 0.012, -5.85], [2.038, 4.155, -5.939], [2.09, 8.296, -5.91], [6.233, 10.389, -4.298], [6.233, 2.078, -4.298], [6.233, 6.233, -4.298], [2.078, 10.389, -4.298], [2.078, 2.078, -4.298], [2.078, 6.233, -4.298], [0.0, 10.389, -2.695], [0.0, 2.078, -2.695], [0.0, 6.233, -2.695], [4.156, 10.389, -2.695], [4.156, 2.078, -2.695], [4.156, 6.233, -2.695], [0.0, 0.0, -1.348], [8.311, 4.156, -1.348], [8.311, 8.311, -1.348], [4.156, 0.0, -1.348], [4.156, 4.156, -1.348], [4.156, 8.311, -1.348], [6.233, 0.0, 0.0], [6.233, 4.156, 0.0], [6.233, 8.311, 0.0], [2.078, 0.0, 0.0], [2.078, 4.156, 0.0], [2.078, 8.311, 0.0], [6.233, 10.389, 1.603], [6.233, 2.078, 1.603], [6.233, 6.233, 1.603], [2.078, 10.389, 1.603], [2.078, 2.078, 1.603], [2.078, 6.233, 1.603], [0.0, 10.389, 3.206], [0.0, 2.078, 3.206], [0.0, 6.233, 3.206], [4.156, 10.389, 3.206], [4.156, 2.078, 3.206], [4.156, 6.233, 3.206], [0.0, 0.0, 4.554], [8.311, 4.156, 4.554], [8.311, 8.311, 4.554], [4.156, 0.0, 4.554], [4.156, 4.156, 4.554], [4.156, 8.311, 4.554], [6.234, 0.013, 5.919], [6.229, 4.141, 5.893], [6.236, 8.316, 5.931], [2.078, -0.003, 5.894], [2.083, 4.169, 5.883], [2.073, 8.313, 5.912], [2.124, 2.091, 7.466], [6.216, 6.201, 7.505], [2.08, 6.224, 7.508], [2.032, 10.397, 7.512], [6.228, 2.094, 7.538], [6.25, 10.409, 7.537], [0.06, 2.12, 9.052], [-0.007, 6.168, 9.089], [4.124, 10.405, 9.081], [4.147, 6.197, 9.126], [4.139, 2.102, 9.134], [8.312, 10.438, 9.184], [8.277, 8.244, 10.401], [4.097, 8.321, 10.396], [0.098, 4.114, 10.498], [4.11, 12.46, 10.457], [4.157, 4.154, 10.554], [0.034, 0.145, 10.5], [2.046, 8.206, 11.731], [6.167, 8.354, 11.739], [6.194, 0.112, 11.733], [6.325, 4.043, 11.8], [2.099, 4.065, 12.036], [2.11, 0.17, 11.917], [1.396, 10.391, 13.043], [6.873, 10.476, 13.156], [6.389, 6.23, 13.236], [2.13, 6.238, 13.551], [5.84, 2.042, 13.538], [2.48, 2.059, 13.902], [8.206, 6.926, 15.065], [7.812, 1.26, 15.169], [5.174, 4.874, 15.133], [5.422, 11.017, 15.207], [2.318, 9.55, 15.269], [4.404, 2.856, 15.644], [2.061, 7.391, 15.906], [7.584, 11.568, 16.014], [6.362, 7.558, 16.167], [0.145, 2.916, 16.516], [1.424, 0.635, 16.073], [3.397, 11.408, 16.198], [0.221, 9.014, 16.208], [3.214, 5.181, 16.079], [7.205, 5.15, 16.174], [4.334, 9.11, 16.157], [5.679, 0.68, 16.096], [1.063, 4.981, 16.747], [3.531, 1.094, 16.73], [6.496, 9.652, 16.791], [6.321, 3.115, 16.848], [4.17, 7.021, 16.774], [1.248, 10.965, 16.832], [3.676, 3.87, 17.786], [1.153, 7.915, 17.938], [6.6, 12.349, 17.953], [1.166, 1.696, 17.982], [6.508, 6.267, 17.936], [3.854, 10.188, 18.043], [5.556, 3.616, 18.932], [0.345, 12.245, 18.843], [3.188, 8.105, 18.828], [1.496, 3.766, 18.776], [4.42, 12.321, 18.541], [7.358, 8.196, 18.797], [3.216, 1.966, 18.96], [5.956, 10.326, 18.909], [0.292, 5.982, 18.804], [7.46, 1.99, 19.007], [1.828, 10.221, 18.968], [4.497, 5.94, 18.786], [5.358, 1.534, 19.754], [8.067, 10.116, 19.835], [2.42, 5.911, 19.686], [2.428, 12.367, 19.793], [5.209, 8.222, 19.805], [7.687, 4.113, 19.763], [5.129, 4.929, 20.748], [8.035, 0.763, 20.834], [2.42, 9.069, 20.841], [2.34, 2.977, 20.779], [5.25, 11.098, 20.878], [7.906, 7.101, 20.77], [0.261, 2.889, 21.545], [3.119, 11.212, 21.561], [5.829, 7.061, 21.622], [4.476, 2.771, 21.475], [7.415, 11.204, 21.741], [1.716, 6.956, 21.566], [5.895, 0.705, 21.838], [0.258, 9.01, 21.938], [3.122, 4.888, 21.853], [1.708, 0.793, 21.953], [4.45, 9.156, 21.945], [7.139, 4.949, 21.829]]}}, {"contact_face": "(110)", "contact_strains_percent": [3.9, -1.2], "area_angstrom2": 103.6, "formula": "Al24As48In30Ni49P47", "electron_barrier_eV": 0.65, "hole_barrier_eV": 0.71, "interface_energy_J_per_m2": 1.08, "k_mesh": [4, 2, 1], "largest_force_eV_per_angstrom": 0.081, "relaxation_settled": true, "thickest_mixed_layer_angstrom": 0.0, "contact_atoms": 96, "contact_atoms_over_3.6_angstrom_from_the_semiconductors": 62, "structure_from_the_learned_potential": {"lattice_angstrom": [[8.311, 0.0, 0.0], [0.0, 12.467, 0.0], [-0.773, 1.056, 37.578]], "species": ["P", "P", "Ni", "Ni", "Ni", "Ni", "P", "P", "Ni", "Ni", "Ni", "P", "Ni", "P", "Ni", "P", "P", "Ni", "Ni", "Ni", "P", "P", "Ni", "Ni", "P", "P", "Ni", "Ni", "In", "In", "In", "In", "In", "In", "As", "As", "As", "As", "As", "As", "Al", "Al", "Al", "Al", "Al", "Al", "As", "As", "As", "As", "As", "As", "In", "In", "In", "In", "In", "In", "As", "As", "As", "As", "As", "As", "Al", "Al", "Al", "Al", "Al", "Al", "As", "As", "As", "As", "As", "As", "In", "In", "In", "In", "In", "In", "As", "As", "As", "As", "As", "As", "Al", "Al", "Al", "Al", "Al", "Al", "As", "As", "As", "As", "As", "As", "In", "In", "In", "In", "In", "In", "As", "As", "As", "As", "As", "As", "Al", "Al", "Al", "Al", "Al", "Al", "As", "As", "As", "As", "As", "As", "In", "In", "In", "In", "In", "In", "P", "P", "P", "P", "Ni", "Ni", "Ni", "Ni", "P", "Ni", "P", "P", "P", "P", "Ni", "Ni", "Ni", "Ni", "P", "P", "P", "P", "Ni", "Ni", "Ni", "Ni", "P", "P", "P", "P", "Ni", "Ni", "Ni", "Ni", "P", "P", "P", "P", "Ni", "Ni", "Ni", "Ni", "P", "P", "P", "P", "Ni", "Ni", "Ni", "Ni", "P", "P", "P", "P", "Ni", "Ni", "Ni", "Ni", "P", "P", "P", "P", "Ni", "Ni", "Ni", "Ni", "P", "P"], "cartesian_positions_angstrom": [[5.511, 3.387, -14.342], [5.639, 9.651, -14.255], [3.568, 8.771, -13.892], [3.487, 2.583, -13.866], [7.558, 2.66, -13.928], [7.617, 8.752, -13.845], [2.172, 0.762, -13.623], [2.13, 7.072, -13.768], [2.582, 11.062, -13.051], [2.313, 4.914, -13.026], [6.414, 4.905, -12.978], [4.531, 0.089, -12.921], [6.678, 11.45, -12.905], [4.441, 6.461, -13.09], [0.223, 6.414, -12.811], [0.414, 10.493, -12.97], [0.132, 4.227, -12.538], [1.315, 2.434, -12.425], [5.332, 2.233, -12.344], [5.406, 8.53, -12.311], [7.329, 1.2, -12.293], [3.398, 9.253, -11.747], [1.355, 8.578, -12.193], [0.764, -0.026, -11.989], [3.383, 3.326, -11.788], [7.486, 8.046, -11.649], [4.395, 11.086, -11.254], [4.196, 5.283, -11.284], [2.018, 6.553, -10.51], [6.666, 10.365, -10.441], [6.553, 5.856, -10.422], [2.054, 11.211, -10.038], [1.952, 1.698, -10.063], [6.094, 2.248, -9.957], [4.223, 6.168, -8.872], [4.341, 10.525, -8.743], [0.131, 6.172, -8.64], [0.076, 10.388, -8.512], [8.231, 2.114, -8.459], [4.013, 2.045, -8.419], [-0.055, -0.002, -7.175], [8.33, 4.195, -7.177], [8.342, 8.245, -7.256], [4.174, -0.035, -7.172], [4.108, 4.234, -7.282], [4.198, 8.317, -7.488], [6.217, -0.006, -5.842], [6.198, 4.18, -5.921], [6.218, 8.303, -5.975], [2.06, -0.013, -5.893], [2.087, 4.171, -5.873], [2.158, 8.299, -5.982], [6.233, 10.389, -4.298], [6.233, 2.078, -4.298], [6.233, 6.233, -4.298], [2.078, 10.389, -4.298], [2.078, 2.078, -4.298], [2.078, 6.233, -4.298], [0.0, 10.389, -2.695], [0.0, 2.078, -2.695], [0.0, 6.233, -2.695], [4.156, 10.389, -2.695], [4.156, 2.078, -2.695], [4.156, 6.233, -2.695], [0.0, 0.0, -1.348], [8.311, 4.156, -1.348], [8.311, 8.311, -1.348], [4.156, 0.0, -1.348], [4.156, 4.156, -1.348], [4.156, 8.311, -1.348], [6.233, 0.0, 0.0], [6.233, 4.156, 0.0], [6.233, 8.311, 0.0], [2.078, 0.0, 0.0], [2.078, 4.156, 0.0], [2.078, 8.311, 0.0], [6.233, 10.389, 1.603], [6.233, 2.078, 1.603], [6.233, 6.233, 1.603], [2.078, 10.389, 1.603], [2.078, 2.078, 1.603], [2.078, 6.233, 1.603], [0.0, 10.389, 3.206], [0.0, 2.078, 3.206], [0.0, 6.233, 3.206], [4.156, 10.389, 3.206], [4.156, 2.078, 3.206], [4.156, 6.233, 3.206], [0.0, 0.0, 4.554], [8.311, 4.156, 4.554], [8.311, 8.311, 4.554], [4.156, 0.0, 4.554], [4.156, 4.156, 4.554], [4.156, 8.311, 4.554], [6.233, -0.008, 5.903], [6.231, 4.152, 5.915], [6.23, 8.305, 5.932], [2.078, -0.017, 5.869], [2.079, 4.153, 5.899], [2.081, 8.31, 5.901], [2.066, 2.048, 7.462], [2.071, 10.398, 7.49], [2.097, 6.233, 7.499], [6.222, 2.066, 7.515], [6.23, 10.4, 7.534], [6.23, 6.217, 7.544], [0.017, 2.022, 9.083], [4.113, 2.043, 9.095], [4.123, 10.454, 9.119], [0.037, 6.218, 9.122], [0.024, 10.4, 9.126], [4.138, 6.21, 9.163], [4.139, 8.364, 10.412], [0.116, 4.098, 10.404], [0.077, 8.312, 10.449], [4.063, 4.076, 10.473], [8.292, -0.009, 10.514], [4.045, 0.037, 10.542], [6.277, 4.007, 11.594], [6.249, 8.452, 11.704], [2.139, 8.344, 11.845], [6.16, -0.044, 11.828], [2.057, 3.96, 11.963], [1.989, 0.095, 11.966], [6.331, 6.204, 12.92], [2.372, 6.173, 13.347], [6.673, 2.059, 13.304], [1.905, 10.422, 13.487], [6.245, 10.39, 13.537], [1.709, 1.983, 13.91], [0.159, 6.701, 14.657], [4.506, 5.172, 14.658], [4.073, 10.536, 14.903], [8.23, 10.509, 15.109], [6.4, 6.068, 15.44], [7.833, 2.038, 15.5], [7.71, 8.41, 15.711], [5.263, 3.45, 15.902], [3.572, 1.898, 15.874], [2.024, 7.224, 15.988], [3.694, 8.642, 15.973], [7.47, 4.135, 15.901], [5.881, 1.229, 16.315], [5.655, 7.814, 16.554], [4.256, 12.146, 16.484], [0.264, 12.139, 16.647], [0.157, 5.851, 16.779], [4.195, 5.872, 16.698], [2.183, 5.059, 17.122], [2.247, 11.376, 17.149], [0.692, 1.819, 17.311], [0.568, 8.282, 17.519], [2.607, 2.834, 17.72], [2.56, 9.177, 17.834], [6.788, 9.171, 17.902], [6.914, 2.818, 17.767], [5.156, 10.772, 17.994], [5.119, 4.369, 18.026], [7.393, 11.347, 18.365], [7.292, 5.065, 18.514], [5.724, 0.486, 18.477], [5.643, 6.768, 18.57], [1.631, 0.424, 18.736], [1.621, 6.727, 18.658], [3.687, 1.344, 19.059], [3.642, 7.591, 19.091], [2.036, 10.721, 19.398], [1.964, 4.451, 19.338], [4.076, 9.865, 19.755], [3.97, 3.554, 19.766], [8.32, 9.827, 19.782], [8.261, 3.58, 19.87], [6.586, 8.267, 19.943], [6.627, 1.962, 19.898], [0.477, 1.312, 20.45], [0.455, 7.558, 20.394], [7.145, 12.175, 20.506], [7.031, 5.995, 20.577], [3.103, 12.232, 20.654], [2.988, 5.97, 20.636], [5.136, 11.345, 21.019], [5.02, 5.097, 20.98], [3.448, 8.237, 21.301], [3.432, 1.963, 21.355], [5.492, 9.126, 21.71], [5.482, 2.881, 21.635], [1.415, 9.065, 21.757], [1.373, 2.75, 21.86], [8.02, 10.632, 21.905], [8.004, 4.464, 21.937], [1.95, 11.352, 22.357], [1.856, 5.114, 22.392], [0.215, 0.399, 22.618], [0.254, 6.734, 22.437], [4.559, 0.459, 22.613], [4.487, 6.704, 22.544], [6.557, 1.46, 22.962], [6.505, 7.539, 22.951]]}, "structure_relaxed_in_r2scan": {"lattice_angstrom": [[8.311, 0.0, 0.0], [0.0, 12.467, 0.0], [-0.798, 1.05, 37.579]], "species": ["P", "P", "Ni", "Ni", "Ni", "Ni", "P", "P", "Ni", "Ni", "Ni", "P", "Ni", "P", "Ni", "P", "P", "Ni", "Ni", "Ni", "P", "P", "Ni", "Ni", "P", "P", "Ni", "Ni", "In", "In", "In", "In", "In", "In", "As", "As", "As", "As", "As", "As", "Al", "Al", "Al", "Al", "Al", "Al", "As", "As", "As", "As", "As", "As", "In", "In", "In", "In", "In", "In", "As", "As", "As", "As", "As", "As", "Al", "Al", "Al", "Al", "Al", "Al", "As", "As", "As", "As", "As", "As", "In", "In", "In", "In", "In", "In", "As", "As", "As", "As", "As", "As", "Al", "Al", "Al", "Al", "Al", "Al", "As", "As", "As", "As", "As", "As", "In", "In", "In", "In", "In", "In", "As", "As", "As", "As", "As", "As", "Al", "Al", "Al", "Al", "Al", "Al", "As", "As", "As", "As", "As", "As", "In", "In", "In", "In", "In", "In", "P", "P", "P", "P", "Ni", "Ni", "Ni", "Ni", "P", "Ni", "P", "P", "P", "P", "Ni", "Ni", "Ni", "Ni", "P", "P", "P", "P", "Ni", "Ni", "Ni", "Ni", "P", "P", "P", "P", "Ni", "Ni", "Ni", "Ni", "P", "P", "P", "P", "Ni", "Ni", "Ni", "Ni", "P", "P", "P", "P", "Ni", "Ni", "Ni", "Ni", "P", "P", "P", "P", "Ni", "Ni", "Ni", "Ni", "P", "P", "P", "P", "Ni", "Ni", "Ni", "Ni", "P", "P"], "cartesian_positions_angstrom": [[5.493, 3.365, -14.328], [5.625, 9.636, -14.28], [3.52, 8.778, -13.87], [3.446, 2.596, -13.821], [7.56, 2.672, -13.94], [7.637, 8.807, -13.879], [2.105, 0.782, -13.672], [2.091, 7.069, -13.79], [2.549, 11.132, -13.091], [2.298, 4.946, -13.025], [6.424, 4.903, -12.985], [4.507, 0.058, -12.944], [6.669, 11.438, -12.917], [4.496, 6.454, -13.037], [0.175, 6.39, -12.858], [0.423, 10.485, -12.851], [0.145, 4.222, -12.523], [1.27, 2.406, -12.408], [5.305, 2.159, -12.363], [5.389, 8.544, -12.34], [7.345, 1.188, -12.328], [3.344, 9.241, -11.734], [1.311, 8.518, -12.233], [0.763, -0.034, -11.91], [3.32, 3.32, -11.747], [7.467, 8.02, -11.681], [4.414, 11.044, -11.314], [4.199, 5.253, -11.257], [2.067, 6.582, -10.528], [6.668, 10.38, -10.45], [6.564, 5.856, -10.438], [2.113, 11.232, -10.002], [1.937, 1.673, -10.044], [6.091, 2.272, -9.99], [4.232, 6.183, -8.853], [4.379, 10.536, -8.716], [0.159, 6.15, -8.658], [0.098, 10.362, -8.533], [8.212, 2.108, -8.46], [4.014, 2.06, -8.43], [-0.053, -0.021, -7.19], [8.328, 4.181, -7.179], [8.342, 8.236, -7.263], [4.184, -0.021, -7.176], [4.111, 4.237, -7.28], [4.207, 8.325, -7.481], [6.227, -0.003, -5.831], [6.2, 4.179, -5.906], [6.221, 8.301, -5.96], [2.062, -0.009, -5.886], [2.087, 4.166, -5.865], [2.16, 8.3, -5.971], [6.233, 10.389, -4.298], [6.233, 2.078, -4.298], [6.233, 6.233, -4.298], [2.078, 10.389, -4.298], [2.078, 2.078, -4.298], [2.078, 6.233, -4.298], [0.0, 10.389, -2.695], [0.0, 2.078, -2.695], [0.0, 6.233, -2.695], [4.156, 10.389, -2.695], [4.156, 2.078, -2.695], [4.156, 6.233, -2.695], [0.0, 0.0, -1.348], [8.311, 4.156, -1.348], [8.311, 8.311, -1.348], [4.156, 0.0, -1.348], [4.156, 4.156, -1.348], [4.156, 8.311, -1.348], [6.233, 0.0, 0.0], [6.233, 4.156, 0.0], [6.233, 8.311, 0.0], [2.078, 0.0, 0.0], [2.078, 4.156, 0.0], [2.078, 8.311, 0.0], [6.233, 10.389, 1.603], [6.233, 2.078, 1.603], [6.233, 6.233, 1.603], [2.078, 10.389, 1.603], [2.078, 2.078, 1.603], [2.078, 6.233, 1.603], [0.0, 10.389, 3.206], [0.0, 2.078, 3.206], [0.0, 6.233, 3.206], [4.156, 10.389, 3.206], [4.156, 2.078, 3.206], [4.156, 6.233, 3.206], [0.0, 0.0, 4.554], [8.311, 4.156, 4.554], [8.311, 8.311, 4.554], [4.156, 0.0, 4.554], [4.156, 4.156, 4.554], [4.156, 8.311, 4.554], [6.234, -0.003, 5.907], [6.232, 4.154, 5.918], [6.231, 8.306, 5.937], [2.079, -0.013, 5.872], [2.079, 4.154, 5.904], [2.081, 8.317, 5.906], [2.074, 2.047, 7.468], [2.074, 10.406, 7.497], [2.104, 6.238, 7.501], [6.228, 2.069, 7.519], [6.236, 10.402, 7.536], [6.234, 6.216, 7.551], [0.023, 2.022, 9.076], [4.122, 2.042, 9.09], [4.13, 10.457, 9.114], [0.043, 6.223, 9.119], [0.025, 10.406, 9.126], [4.142, 6.216, 9.163], [4.148, 8.373, 10.42], [0.127, 4.098, 10.403], [0.09, 8.316, 10.456], [4.065, 4.073, 10.476], [8.294, -0.001, 10.525], [4.061, 0.038, 10.55], [6.287, 4.016, 11.576], [6.264, 8.485, 11.707], [2.151, 8.337, 11.864], [6.17, -0.006, 11.864], [2.06, 3.954, 11.969], [1.998, 0.091, 11.966], [6.332, 6.221, 12.884], [2.417, 6.157, 13.366], [6.588, 2.121, 13.368], [1.92, 10.421, 13.5], [6.256, 10.415, 13.551], [1.68, 1.965, 13.937], [0.185, 6.763, 14.63], [4.583, 5.123, 14.616], [4.093, 10.527, 14.918], [8.248, 10.487, 15.128], [6.453, 6.104, 15.376], [7.833, 2.089, 15.528], [7.684, 8.398, 15.735], [5.343, 3.381, 15.876], [3.591, 1.89, 15.874], [2.056, 7.189, 15.956], [3.708, 8.635, 15.984], [7.508, 4.183, 15.884], [5.9, 1.214, 16.341], [5.638, 7.777, 16.582], [4.26, 12.157, 16.485], [0.245, 12.162, 16.657], [0.164, 5.892, 16.795], [4.241, 5.853, 16.636], [2.209, 5.091, 17.12], [2.23, 11.381, 17.16], [0.707, 1.84, 17.329], [0.572, 8.252, 17.512], [2.61, 2.842, 17.726], [2.546, 9.187, 17.812], [6.789, 9.154, 17.912], [6.957, 2.833, 17.772], [5.182, 10.774, 17.974], [5.126, 4.37, 17.999], [7.38, 11.332, 18.37], [7.293, 5.088, 18.517], [5.708, 0.498, 18.481], [5.585, 6.728, 18.596], [1.595, 0.405, 18.752], [1.613, 6.72, 18.678], [3.658, 1.334, 19.078], [3.616, 7.607, 19.127], [2.023, 10.702, 19.405], [1.982, 4.459, 19.326], [4.078, 9.856, 19.721], [3.992, 3.541, 19.731], [8.307, 9.813, 19.791], [8.274, 3.568, 19.848], [6.578, 8.235, 19.936], [6.624, 1.973, 19.891], [0.464, 1.319, 20.457], [0.446, 7.561, 20.398], [7.107, 12.19, 20.488], [6.997, 6.01, 20.589], [3.068, 12.218, 20.656], [2.976, 5.966, 20.656], [5.107, 11.342, 20.993], [4.996, 5.084, 20.979], [3.442, 8.24, 21.314], [3.419, 1.964, 21.332], [5.51, 9.145, 21.695], [5.46, 2.89, 21.631], [1.405, 9.083, 21.746], [1.383, 2.794, 21.823], [7.988, 10.645, 21.879], [7.978, 4.454, 21.917], [1.916, 11.353, 22.356], [1.846, 5.116, 22.394], [0.174, 0.401, 22.581], [0.213, 6.692, 22.436], [4.53, 0.435, 22.588], [4.442, 6.675, 22.559], [6.525, 1.453, 22.959], [6.468, 7.517, 22.884]]}}, {"contact_face": "(110)", "contact_strains_percent": [4.8, -2.0], "area_angstrom2": 103.6, "formula": "Al24As48In30Ni49P47", "electron_barrier_eV": 0.64, "hole_barrier_eV": 0.72, "interface_energy_J_per_m2": 1.21, "rough_electron_barriers_at_the_semiconductors_upper_and_lower_faces_from_the_field_in_its_middle_eV": [0.79, 0.49], "k_mesh": [4, 2, 1], "largest_force_eV_per_angstrom": 0.099, "relaxation_settled": true, "thickest_mixed_layer_angstrom": 0.0, "contact_atoms": 96, "contact_atoms_over_3.6_angstrom_from_the_semiconductors": 66, "structure_from_the_learned_potential": {"lattice_angstrom": [[4.156, 4.156, 0.0], [-12.467, 12.467, 0.0], [-3.396, -0.041, 37.683]], "species": ["P", "P", "Ni", "P", "Ni", "P", "P", "Ni", "Ni", "Ni", "P", "P", "Ni", "Ni", "Ni", "Ni", "Ni", "P", "Ni", "Ni", "Ni", "P", "P", "Ni", "P", "Ni", "P", "P", "P", "In", "In", "In", "In", "In", "In", "As", "As", "As", "As", "As", "As", "Al", "Al", "Al", "Al", "Al", "Al", "As", "As", "As", "As", "As", "As", "In", "In", "In", "In", "In", "In", "As", "As", "As", "As", "As", "As", "Al", "Al", "Al", "Al", "Al", "Al", "As", "As", "As", "As", "As", "As", "In", "In", "In", "In", "In", "In", "As", "As", "As", "As", "As", "As", "Al", "Al", "Al", "Al", "Al", "Al", "As", "As", "As", "As", "As", "As", "In", "In", "In", "In", "In", "In", "As", "As", "As", "As", "As", "As", "Al", "Al", "Al", "Al", "Al", "Al", "As", "As", "As", "As", "As", "As", "In", "In", "In", "In", "In", "In", "P", "P", "P", "Ni", "Ni", "Ni", "P", "Ni", "Ni", "Ni", "Ni", "P", "P", "P", "Ni", "P", "P", "Ni", "Ni", "Ni", "Ni", "P", "P", "P", "Ni", "Ni", "Ni", "Ni", "P", "P", "P", "P", "P", "Ni", "Ni", "Ni", "Ni", "P", "P", "P", "P", "Ni", "Ni", "Ni", "Ni", "P", "P", "P", "P", "Ni", "Ni", "Ni", "Ni", "P", "P", "P", "P", "Ni", "Ni", "Ni", "Ni", "P", "P", "P", "P", "Ni", "Ni"], "cartesian_positions_angstrom": [[-10.549, 13.608, -14.853], [-4.056, 7.27, -14.606], [-1.973, 6.366, -14.856], [-7.765, 14.269, -14.177], [-2.629, 3.837, -14.064], [-0.794, 8.149, -14.034], [-8.513, 11.021, -14.019], [-5.878, 6.057, -13.935], [-6.828, 12.362, -13.542], [-8.163, 16.425, -13.658], [-0.73, 2.421, -13.688], [-6.466, 9.013, -13.621], [-9.262, 12.918, -13.299], [-8.57, 8.874, -13.545], [0.094, 4.302, -13.132], [-10.287, 10.578, -12.8], [-5.172, 10.631, -12.866], [-3.255, 9.613, -12.458], [-2.763, 7.418, -12.747], [1.254, 1.999, -12.877], [1.618, 6.032, -12.659], [-1.733, 5.372, -12.55], [2.273, 3.938, -12.302], [-6.776, 7.631, -12.033], [-4.755, 6.806, -12.159], [-1.103, 8.872, -11.849], [-3.218, 3.881, -11.87], [-10.911, 12.48, -11.829], [-5.537, 12.546, -11.75], [-6.177, 9.778, -10.483], [2.036, 2.197, -10.296], [-1.973, 6.971, -10.209], [2.032, 6.052, -10.186], [-10.36, 10.417, -10.145], [-2.089, 10.302, -9.824], [-8.181, 10.406, -8.716], [-8.354, 14.51, -8.669], [-0.013, 2.106, -8.642], [-4.331, 10.338, -8.553], [-0.018, 6.23, -8.572], [-3.993, 6.316, -8.54], [-4.201, 12.498, -7.303], [-8.301, 12.436, -7.288], [0.085, 8.334, -7.249], [-4.159, 8.329, -7.142], [0.003, -0.007, -7.298], [-0.024, 4.161, -7.24], [-6.248, 12.483, -5.918], [-10.388, 12.455, -5.942], [-2.02, 8.327, -5.904], [-6.29, 8.302, -5.904], [2.085, 4.153, -5.935], [-2.05, 4.15, -5.87], [-6.233, 10.389, -4.298], [-6.233, 14.545, -4.298], [-2.078, 6.233, -4.298], [-6.233, 6.233, -4.298], [2.078, 2.078, -4.298], [2.078, 6.233, -4.298], [-4.156, 10.389, -2.695], [-8.311, 10.389, -2.695], [0.0, 6.233, -2.695], [-4.156, 6.233, -2.695], [-8.311, 14.545, -2.695], [0.0, 2.078, -2.695], [-4.156, 12.467, -1.348], [-8.311, 12.467, -1.348], [0.0, 8.311, -1.348], [-4.156, 8.311, -1.348], [0.0, 0.0, -1.348], [0.0, 4.156, -1.348], [-6.233, 12.467, 0.0], [-10.389, 12.467, 0.0], [-2.078, 8.311, 0.0], [-6.233, 8.311, 0.0], [2.078, 4.156, 0.0], [-2.078, 4.156, 0.0], [-6.233, 10.389, 1.603], [-6.233, 14.545, 1.603], [-2.078, 6.233, 1.603], [-6.233, 6.233, 1.603], [2.078, 2.078, 1.603], [2.078, 6.233, 1.603], [-4.156, 10.389, 3.206], [-8.311, 10.389, 3.206], [0.0, 6.233, 3.206], [-4.156, 6.233, 3.206], [-8.311, 14.545, 3.206], [0.0, 2.078, 3.206], [-4.156, 12.467, 4.554], [-8.311, 12.467, 4.554], [0.0, 8.311, 4.554], [-4.156, 8.311, 4.554], [0.0, 0.0, 4.554], [0.0, 4.156, 4.554], [-6.235, 12.455, 5.903], [-10.396, 12.476, 5.897], [-2.08, 8.305, 5.906], [-6.234, 8.31, 5.906], [2.078, 4.146, 5.911], [-2.069, 4.137, 5.896], [-6.282, 14.548, 7.48], [-2.06, 6.213, 7.497], [-6.231, 6.233, 7.511], [-2.054, 2.07, 7.518], [-6.228, 10.382, 7.52], [2.054, 2.072, 7.523], [-8.36, 10.443, 9.07], [0.018, 6.236, 9.107], [-4.136, 6.169, 9.101], [-4.147, 10.383, 9.133], [-8.33, 14.536, 9.137], [0.006, 2.04, 9.164], [-8.372, 8.38, 10.393], [0.015, 4.171, 10.445], [-4.09, 8.24, 10.427], [-8.367, 12.466, 10.487], [0.024, 8.276, 10.513], [-8.336, 16.576, 10.528], [-6.242, 8.311, 11.616], [-2.023, 4.158, 11.795], [-6.291, 12.482, 11.813], [2.046, 4.083, 11.866], [-2.054, 8.201, 11.908], [-10.414, 12.487, 11.941], [-5.544, 10.327, 13.18], [-2.583, 10.425, 13.22], [-1.732, 2.052, 13.377], [-10.405, 10.367, 13.489], [1.626, 2.085, 13.575], [-2.147, 6.116, 13.604], [-4.705, 7.195, 14.944], [0.751, 7.139, 15.187], [-4.823, 12.929, 15.194], [-6.887, 8.041, 15.191], [-3.919, 5.132, 15.313], [-0.157, 2.0, 15.359], [-5.966, 9.996, 15.719], [-0.922, 5.858, 15.962], [-10.174, 10.426, 16.038], [-3.966, 8.978, 16.112], [2.153, 2.75, 16.098], [-8.139, 14.945, 16.016], [0.196, 3.955, 16.076], [-1.692, 8.635, 16.251], [-6.679, 11.999, 16.133], [3.375, 4.553, 16.588], [-2.841, 10.75, 16.764], [-1.815, 3.526, 16.859], [-7.87, 9.828, 16.92], [-11.034, 12.611, 16.972], [-4.807, 6.447, 17.107], [-8.819, 11.93, 17.067], [-2.719, 5.58, 17.25], [0.644, 6.412, 17.517], [-7.564, 13.645, 17.9], [-1.412, 7.281, 18.029], [-4.648, 10.556, 18.052], [1.5, 4.313, 17.955], [-4.384, 8.283, 18.267], [1.797, 1.975, 18.209], [-5.412, 12.716, 17.729], [-6.508, 9.401, 18.659], [-0.375, 3.13, 18.645], [-6.327, 7.113, 18.861], [-0.204, 0.878, 18.734], [-9.495, 10.487, 18.804], [-3.278, 4.104, 18.873], [-1.163, 9.216, 19.159], [-7.415, 15.551, 19.099], [-8.204, 12.18, 19.544], [-1.971, 5.839, 19.687], [-2.931, 7.959, 19.951], [-9.155, 14.235, 19.944], [-6.154, 11.184, 20.006], [0.027, 4.766, 20.093], [-3.906, 10.907, 20.188], [2.28, 4.587, 20.13], [-5.004, 13.123, 20.537], [1.109, 6.743, 20.508], [-6.879, 8.666, 20.718], [-0.694, 2.28, 20.838], [-10.119, 11.974, 20.778], [-3.884, 5.681, 20.868], [-4.825, 7.741, 21.132], [1.454, 1.522, 21.276], [-7.58, 14.766, 21.49], [-1.467, 8.582, 21.549], [-3.51, 9.466, 21.93], [2.788, 3.282, 21.938], [-6.687, 12.7, 21.942], [-0.719, 6.416, 21.882], [-6.509, 10.43, 22.069], [-0.457, 4.12, 22.202], [-8.668, 11.581, 22.574], [-2.571, 5.317, 22.723], [-8.342, 9.303, 22.597], [-2.424, 3.047, 22.537]]}, "structure_relaxed_in_r2scan": {"lattice_angstrom": [[4.156, 4.156, 0.0], [-12.467, 12.467, 0.0], [-3.265, -0.081, 37.697]], "species": ["P", "P", "Ni", "P", "Ni", "P", "P", "Ni", "Ni", "Ni", "P", "P", "Ni", "Ni", "Ni", "Ni", "Ni", "P", "Ni", "Ni", "Ni", "P", "P", "Ni", "P", "Ni", "P", "P", "P", "In", "In", "In", "In", "In", "In", "As", "As", "As", "As", "As", "As", "Al", "Al", "Al", "Al", "Al", "Al", "As", "As", "As", "As", "As", "As", "In", "In", "In", "In", "In", "In", "As", "As", "As", "As", "As", "As", "Al", "Al", "Al", "Al", "Al", "Al", "As", "As", "As", "As", "As", "As", "In", "In", "In", "In", "In", "In", "As", "As", "As", "As", "As", "As", "Al", "Al", "Al", "Al", "Al", "Al", "As", "As", "As", "As", "As", "As", "In", "In", "In", "In", "In", "In", "As", "As", "As", "As", "As", "As", "Al", "Al", "Al", "Al", "Al", "Al", "As", "As", "As", "As", "As", "As", "In", "In", "In", "In", "In", "In", "P", "P", "P", "Ni", "Ni", "Ni", "P", "Ni", "Ni", "Ni", "Ni", "P", "P", "P", "Ni", "P", "P", "Ni", "Ni", "Ni", "Ni", "P", "P", "P", "Ni", "Ni", "Ni", "Ni", "P", "P", "P", "P", "P", "Ni", "Ni", "Ni", "Ni", "P", "P", "P", "P", "Ni", "Ni", "Ni", "Ni", "P", "P", "P", "P", "Ni", "Ni", "Ni", "Ni", "P", "P", "P", "P", "Ni", "Ni", "Ni", "Ni", "P", "P", "P", "P", "Ni", "Ni"], "cartesian_positions_angstrom": [[-10.607, 13.621, -14.778], [-4.145, 7.247, -14.622], [-2.093, 6.303, -14.883], [-7.765, 14.272, -14.209], [-2.972, 3.59, -14.189], [-0.973, 8.124, -14.109], [-8.53, 10.997, -13.973], [-5.953, 6.025, -13.946], [-6.858, 12.346, -13.538], [-8.176, 16.405, -13.658], [-0.703, 2.594, -13.588], [-6.542, 9.039, -13.602], [-9.235, 12.928, -13.284], [-8.646, 8.845, -13.542], [0.175, 4.434, -13.097], [-10.337, 10.598, -12.775], [-5.231, 10.619, -12.83], [-3.309, 9.618, -12.45], [-2.792, 7.41, -12.777], [1.254, 2.019, -12.815], [1.719, 6.097, -12.515], [-1.8, 5.31, -12.673], [2.332, 3.98, -12.268], [-6.805, 7.609, -12.045], [-4.784, 6.817, -12.212], [-1.158, 8.889, -11.886], [-3.271, 3.872, -11.933], [-10.915, 12.505, -11.803], [-5.575, 12.544, -11.716], [-6.157, 9.704, -10.464], [2.098, 2.263, -10.274], [-1.975, 7.005, -10.257], [2.106, 6.034, -10.099], [-10.319, 10.428, -10.13], [-2.063, 10.369, -9.845], [-8.151, 10.391, -8.702], [-8.311, 14.504, -8.648], [0.058, 2.107, -8.595], [-4.306, 10.321, -8.555], [-0.03, 6.22, -8.6], [-3.967, 6.306, -8.546], [-4.186, 12.477, -7.305], [-8.277, 12.424, -7.282], [0.084, 8.325, -7.265], [-4.136, 8.318, -7.149], [0.03, -0.018, -7.278], [-0.017, 4.171, -7.227], [-6.23, 12.481, -5.909], [-10.364, 12.454, -5.929], [-2.008, 8.326, -5.895], [-6.271, 8.3, -5.899], [2.097, 4.158, -5.928], [-2.055, 4.148, -5.871], [-6.233, 10.389, -4.298], [-6.233, 14.545, -4.298], [-2.078, 6.233, -4.298], [-6.233, 6.233, -4.298], [2.078, 2.078, -4.298], [2.078, 6.233, -4.298], [-4.156, 10.389, -2.695], [-8.311, 10.389, -2.695], [0.0, 6.233, -2.695], [-4.156, 6.233, -2.695], [-8.311, 14.545, -2.695], [0.0, 2.078, -2.695], [-4.156, 12.467, -1.348], [-8.311, 12.467, -1.348], [0.0, 8.311, -1.348], [-4.156, 8.311, -1.348], [0.0, 0.0, -1.348], [0.0, 4.156, -1.348], [-6.233, 12.467, 0.0], [-10.389, 12.467, 0.0], [-2.078, 8.311, 0.0], [-6.233, 8.311, 0.0], [2.078, 4.156, 0.0], [-2.078, 4.156, 0.0], [-6.233, 10.389, 1.603], [-6.233, 14.545, 1.603], [-2.078, 6.233, 1.603], [-6.233, 6.233, 1.603], [2.078, 2.078, 1.603], [2.078, 6.233, 1.603], [-4.156, 10.389, 3.206], [-8.311, 10.389, 3.206], [0.0, 6.233, 3.206], [-4.156, 6.233, 3.206], [-8.311, 14.545, 3.206], [0.0, 2.078, 3.206], [-4.156, 12.467, 4.554], [-8.311, 12.467, 4.554], [0.0, 8.311, 4.554], [-4.156, 8.311, 4.554], [0.0, 0.0, 4.554], [0.0, 4.156, 4.554], [-6.236, 12.46, 5.899], [-10.397, 12.484, 5.893], [-2.082, 8.308, 5.899], [-6.238, 8.316, 5.897], [2.074, 4.149, 5.903], [-2.07, 4.143, 5.888], [-6.28, 14.554, 7.474], [-2.069, 6.215, 7.489], [-6.25, 6.24, 7.498], [-2.073, 2.075, 7.502], [-6.241, 10.385, 7.515], [2.041, 2.079, 7.523], [-8.367, 10.45, 9.065], [0.005, 6.252, 9.088], [-4.156, 6.18, 9.065], [-4.163, 10.376, 9.113], [-8.336, 14.552, 9.111], [-0.025, 2.046, 9.14], [-8.37, 8.375, 10.371], [-0.011, 4.18, 10.417], [-4.111, 8.233, 10.412], [-8.38, 12.491, 10.466], [-0.019, 8.302, 10.485], [-8.36, 16.581, 10.516], [-6.257, 8.249, 11.596], [-2.071, 4.244, 11.745], [-6.295, 12.494, 11.777], [2.005, 4.055, 11.84], [-2.083, 8.226, 11.896], [-10.43, 12.552, 11.912], [-5.645, 10.299, 13.104], [-2.71, 10.408, 13.262], [-1.729, 2.092, 13.186], [-10.389, 10.404, 13.41], [1.462, 2.097, 13.604], [-2.162, 6.171, 13.625], [-4.698, 7.166, 14.927], [0.871, 7.122, 15.186], [-4.867, 12.911, 15.22], [-6.92, 8.041, 15.194], [-3.84, 5.113, 15.378], [-0.41, 2.134, 15.316], [-5.992, 9.983, 15.631], [-0.915, 5.919, 15.969], [-10.206, 10.476, 15.906], [-3.965, 8.96, 16.096], [2.117, 2.841, 16.115], [-8.166, 14.949, 16.105], [0.168, 3.989, 16.126], [-1.686, 8.603, 16.226], [-6.7, 11.962, 16.137], [3.411, 4.607, 16.613], [-2.851, 10.746, 16.766], [-1.854, 3.583, 16.902], [-7.905, 9.818, 16.915], [-11.028, 12.496, 17.122], [-4.815, 6.434, 17.107], [-8.812, 11.887, 17.082], [-2.724, 5.605, 17.309], [0.649, 6.411, 17.553], [-7.571, 13.631, 17.922], [-1.399, 7.28, 18.044], [-4.604, 10.537, 18.119], [1.506, 4.324, 18.003], [-4.374, 8.284, 18.254], [1.837, 1.979, 18.213], [-5.433, 12.695, 17.741], [-6.509, 9.439, 18.636], [-0.372, 3.17, 18.68], [-6.288, 7.125, 18.873], [-0.172, 0.928, 18.756], [-9.489, 10.461, 18.844], [-3.238, 4.087, 18.919], [-1.136, 9.21, 19.172], [-7.388, 15.546, 19.131], [-8.184, 12.146, 19.532], [-1.951, 5.835, 19.708], [-2.913, 7.948, 19.935], [-9.105, 14.21, 19.944], [-6.114, 11.163, 20.031], [0.067, 4.792, 20.147], [-3.862, 10.886, 20.22], [2.323, 4.626, 20.153], [-4.991, 13.093, 20.55], [1.183, 6.74, 20.564], [-6.88, 8.658, 20.692], [-0.639, 2.327, 20.866], [-10.096, 11.955, 20.788], [-3.853, 5.631, 20.868], [-4.824, 7.689, 21.106], [1.492, 1.506, 21.256], [-7.562, 14.767, 21.53], [-1.432, 8.504, 21.54], [-3.478, 9.406, 21.921], [2.831, 3.292, 21.922], [-6.679, 12.657, 21.96], [-0.55, 6.392, 22.007], [-6.472, 10.389, 22.085], [-0.37, 4.135, 22.256], [-8.603, 11.529, 22.589], [-2.497, 5.408, 22.733], [-8.304, 9.264, 22.61], [-2.31, 3.058, 22.592]]}}, {"contact_face": "(011)", "contact_strains_percent": [1.9, -4.3], "area_angstrom2": 86.3, "formula": "Al20As35In21Ni53P52", "electron_barrier_eV": 0.71, "hole_barrier_eV": 0.65, "interface_energy_J_per_m2": 1.15, "k_mesh": [4, 4, 1], "largest_force_eV_per_angstrom": 0.075, "relaxation_settled": true, "thickest_mixed_layer_angstrom": 0.0, "contact_atoms": 105, "contact_atoms_over_3.6_angstrom_from_the_semiconductors": 66, "structure_from_the_learned_potential": {"lattice_angstrom": [[4.156, 8.311, 0.0], [-8.311, 4.156, 0.0], [1.165, 3.886, 37.499]], "species": ["P", "P", "Ni", "Ni", "Ni", "P", "Ni", "P", "Ni", "P", "Ni", "P", "Ni", "Ni", "P", "P", "Ni", "P", "Ni", "P", "Ni", "Ni", "Ni", "P", "P", "In", "In", "In", "In", "In", "In", "As", "As", "As", "As", "As", "Al", "Al", "Al", "Al", "Al", "As", "As", "As", "As", "As", "In", "In", "In", "In", "In", "As", "As", "As", "As", "As", "Al", "Al", "Al", "Al", "Al", "As", "As", "As", "As", "As", "In", "In", "In", "In", "In", "As", "As", "As", "As", "As", "Al", "Al", "Al", "Al", "Al", "As", "As", "As", "As", "As", "In", "In", "In", "In", "In", "As", "As", "As", "As", "As", "Al", "Al", "Al", "Al", "Al", "P", "P", "Ni", "Ni", "P", "Ni", "Ni", "P", "P", "Ni", "P", "Ni", "Ni", "Ni", "P", "P", "P", "P", "Ni", "Ni", "Ni", "Ni", "P", "P", "Ni", "Ni", "P", "P", "Ni", "Ni", "P", "P", "P", "P", "Ni", "Ni", "P", "P", "Ni", "Ni", "Ni", "Ni", "P", "P", "Ni", "Ni", "P", "P", "P", "P", "Ni", "Ni", "P", "P", "Ni", "Ni", "Ni", "Ni", "P", "P", "Ni", "Ni", "P", "P", "P", "P", "Ni", "Ni", "P", "P", "Ni", "Ni", "Ni", "Ni", "P", "P", "Ni", "Ni", "P", "P"], "cartesian_positions_angstrom": [[-1.068, 2.198, -14.819], [-5.196, 4.356, -14.768], [-5.32, 7.333, -14.55], [-1.174, 5.262, -14.472], [0.618, 3.591, -14.467], [2.344, 5.217, -14.258], [-3.54, 5.738, -14.292], [-1.884, 7.342, -14.218], [-2.952, 1.913, -13.798], [1.209, 8.02, -13.731], [-7.018, 4.138, -13.644], [-3.152, 10.174, -13.517], [-5.194, 2.534, -13.258], [-0.984, 0.574, -13.009], [-3.088, 4.01, -12.956], [-7.358, 6.178, -12.856], [-1.074, 3.132, -12.661], [-4.17, 7.247, -12.596], [2.009, 6.439, -12.478], [0.037, 4.987, -12.456], [-0.41, 7.05, -12.566], [-2.315, 8.536, -12.332], [-6.266, 8.065, -12.246], [-0.05, 9.193, -12.094], [-4.269, 11.285, -11.998], [-5.202, 4.428, -11.394], [-2.084, 2.003, -10.566], [-1.969, 6.838, -10.351], [-2.353, 10.107, -10.186], [2.123, 5.591, -10.06], [-6.247, 6.695, -9.992], [-4.164, 2.148, -8.782], [-4.0, 6.311, -8.624], [-0.135, 2.054, -8.654], [-0.015, 6.236, -8.631], [-4.227, 10.319, -8.396], [-4.136, 4.169, -7.331], [-4.117, 8.265, -7.108], [-0.002, 0.032, -7.232], [-0.092, 4.145, -7.275], [0.06, 8.375, -7.339], [-6.205, 4.166, -5.941], [-6.288, 8.291, -5.911], [2.078, 8.327, -5.908], [-2.122, 4.152, -5.9], [-1.988, 8.315, -5.893], [-2.078, 10.389, -4.298], [-6.233, 6.233, -4.298], [2.078, 6.233, -4.298], [-2.078, 2.078, -4.298], [-2.078, 6.233, -4.298], [-4.156, 2.078, -2.695], [-4.156, 6.233, -2.695], [-4.156, 10.389, -2.695], [0.0, 2.078, -2.695], [0.0, 6.233, -2.695], [-4.156, 4.156, -1.348], [-4.156, 8.311, -1.348], [0.0, 0.0, -1.348], [0.0, 4.156, -1.348], [0.0, 8.311, -1.348], [-6.233, 4.156, 0.0], [-6.233, 8.311, 0.0], [2.078, 8.311, 0.0], [-2.078, 4.156, 0.0], [-2.078, 8.311, 0.0], [-2.078, 10.389, 1.603], [-6.233, 6.233, 1.603], [2.078, 6.233, 1.603], [-2.078, 2.078, 1.603], [-2.078, 6.233, 1.603], [-4.156, 2.078, 3.206], [-4.156, 6.233, 3.206], [-4.156, 10.389, 3.206], [0.0, 2.078, 3.206], [0.0, 6.233, 3.206], [-4.156, 4.156, 4.554], [-4.156, 8.311, 4.554], [0.0, 0.0, 4.554], [0.0, 4.156, 4.554], [0.0, 8.311, 4.554], [-6.236, 4.214, 5.895], [-6.211, 8.301, 5.932], [2.078, 8.289, 5.914], [-2.083, 4.162, 5.897], [-2.093, 8.257, 5.908], [-2.206, 10.401, 7.383], [-2.106, 2.08, 7.482], [2.13, 6.222, 7.541], [-2.049, 6.195, 7.566], [-6.171, 6.247, 7.602], [-0.149, 10.276, 8.952], [-0.036, 2.207, 9.068], [0.076, 6.07, 9.171], [-4.056, 6.08, 9.216], [-4.131, 10.592, 9.174], [-0.3, 8.256, 10.258], [-4.273, 3.902, 10.433], [0.016, 0.252, 10.531], [0.001, 4.016, 10.798], [-4.065, 8.943, 10.971], [-6.195, 5.09, 11.445], [-2.273, 3.144, 11.509], [-3.95, 6.637, 11.549], [0.269, 6.332, 11.713], [-1.909, 7.5, 11.829], [-6.249, 7.272, 12.052], [-1.937, 5.241, 12.087], [2.175, 5.306, 12.097], [1.073, 8.331, 12.375], [-1.342, 1.367, 12.444], [-2.979, 10.371, 12.642], [-5.418, 3.572, 12.821], [-7.76, 4.145, 12.96], [-3.571, 2.057, 13.07], [0.261, 2.764, 13.175], [-3.774, 4.955, 13.215], [-0.446, 4.946, 13.633], [-4.601, 7.16, 13.649], [-0.689, 8.024, 13.722], [-4.807, 10.152, 13.865], [1.163, 6.426, 14.11], [-2.98, 8.617, 14.263], [2.856, 8.086, 14.102], [-1.245, 10.108, 14.227], [-6.454, 6.849, 14.81], [-2.243, 4.844, 14.878], [-6.639, 4.565, 14.869], [-2.49, 2.526, 14.937], [-4.591, 5.37, 15.264], [-0.444, 3.269, 15.302], [2.097, 4.872, 15.405], [-2.019, 6.988, 15.394], [-4.011, 9.806, 15.926], [0.18, 7.688, 15.827], [-1.508, 0.911, 16.069], [-5.659, 3.005, 16.107], [0.543, 1.755, 16.515], [-3.62, 3.834, 16.511], [-3.778, 11.945, 16.593], [0.363, 9.841, 16.584], [1.052, 6.052, 17.026], [-3.099, 8.142, 17.02], [-4.823, 6.619, 17.124], [-0.667, 4.545, 17.119], [-5.392, 8.755, 17.519], [-1.233, 6.684, 17.503], [2.651, 7.508, 17.676], [-1.506, 9.583, 17.701], [-6.356, 3.501, 18.21], [-2.199, 1.414, 18.191], [-6.635, 6.478, 18.372], [-2.486, 4.406, 18.354], [1.091, 4.45, 18.741], [-3.062, 6.544, 18.734], [-4.782, 5.0, 18.834], [-0.624, 2.919, 18.818], [-4.069, 11.57, 19.354], [0.082, 9.481, 19.344], [-4.266, 9.28, 19.397], [-0.116, 7.204, 19.387], [-2.21, 10.071, 19.793], [1.947, 8.006, 19.775], [0.304, 1.273, 19.962], [-3.852, 3.337, 19.917], [-5.808, 6.208, 20.462], [-1.66, 4.129, 20.423], [0.893, 5.687, 20.604], [-3.281, 7.751, 20.636], [2.924, 6.503, 21.099], [-1.232, 8.586, 21.132], [-5.572, 8.369, 21.092], [-1.424, 6.283, 21.072], [-0.722, 2.501, 21.583], [-4.89, 4.509, 21.544], [-2.471, 11.352, 21.6], [1.707, 9.265, 21.617], [-7.152, 5.196, 22.049], [-3.028, 3.06, 21.998], [0.878, 3.946, 22.237], [-3.339, 5.994, 22.135]]}, "structure_relaxed_in_r2scan": {"lattice_angstrom": [[4.156, 8.311, 0.0], [-8.311, 4.156, 0.0], [1.21, 3.873, 37.499]], "species": ["P", "P", "Ni", "Ni", "Ni", "P", "Ni", "P", "Ni", "P", "Ni", "P", "Ni", "Ni", "P", "P", "Ni", "P", "Ni", "P", "Ni", "Ni", "Ni", "P", "P", "In", "In", "In", "In", "In", "In", "As", "As", "As", "As", "As", "Al", "Al", "Al", "Al", "Al", "As", "As", "As", "As", "As", "In", "In", "In", "In", "In", "As", "As", "As", "As", "As", "Al", "Al", "Al", "Al", "Al", "As", "As", "As", "As", "As", "In", "In", "In", "In", "In", "As", "As", "As", "As", "As", "Al", "Al", "Al", "Al", "Al", "As", "As", "As", "As", "As", "In", "In", "In", "In", "In", "As", "As", "As", "As", "As", "Al", "Al", "Al", "Al", "Al", "P", "P", "Ni", "Ni", "P", "Ni", "Ni", "P", "P", "Ni", "P", "Ni", "Ni", "Ni", "P", "P", "P", "P", "Ni", "Ni", "Ni", "Ni", "P", "P", "Ni", "Ni", "P", "P", "Ni", "Ni", "P", "P", "P", "P", "Ni", "Ni", "P", "P", "Ni", "Ni", "Ni", "Ni", "P", "P", "Ni", "Ni", "P", "P", "P", "P", "Ni", "Ni", "P", "P", "Ni", "Ni", "Ni", "Ni", "P", "P", "Ni", "Ni", "P", "P", "P", "P", "Ni", "Ni", "P", "P", "Ni", "Ni", "Ni", "Ni", "P", "P", "Ni", "Ni", "P", "P"], "cartesian_positions_angstrom": [[-1.123, 2.191, -14.807], [-5.255, 4.33, -14.774], [-5.4, 7.35, -14.502], [-1.276, 5.217, -14.469], [0.552, 3.515, -14.505], [2.238, 5.249, -14.239], [-3.64, 5.742, -14.262], [-1.958, 7.332, -14.245], [-2.986, 1.942, -13.746], [1.19, 8.046, -13.742], [-7.084, 4.122, -13.663], [-3.251, 10.192, -13.47], [-5.271, 2.532, -13.255], [-0.998, 0.637, -12.883], [-2.982, 4.063, -12.947], [-7.37, 6.152, -12.869], [-1.011, 3.189, -12.605], [-4.342, 7.268, -12.507], [1.959, 6.48, -12.462], [-0.164, 5.086, -12.18], [-0.463, 7.084, -12.669], [-2.414, 8.506, -12.351], [-6.507, 8.076, -12.213], [-0.163, 9.195, -12.091], [-4.328, 11.299, -11.908], [-5.188, 4.504, -11.502], [-2.04, 1.888, -10.587], [-1.931, 6.777, -10.378], [-2.295, 10.07, -10.19], [2.104, 5.716, -10.054], [-6.224, 6.745, -9.978], [-4.116, 2.113, -8.78], [-3.988, 6.268, -8.632], [-0.112, 2.052, -8.643], [-0.026, 6.256, -8.575], [-4.196, 10.314, -8.414], [-4.136, 4.139, -7.329], [-4.109, 8.25, -7.136], [0.021, 0.022, -7.233], [-0.082, 4.141, -7.261], [0.071, 8.374, -7.297], [-6.196, 4.159, -5.927], [-6.272, 8.29, -5.91], [2.103, 8.324, -5.894], [-2.119, 4.152, -5.89], [-1.994, 8.314, -5.882], [-2.078, 10.389, -4.298], [-6.233, 6.233, -4.298], [2.078, 6.233, -4.298], [-2.078, 2.078, -4.298], [-2.078, 6.233, -4.298], [-4.156, 2.078, -2.695], [-4.156, 6.233, -2.695], [-4.156, 10.389, -2.695], [0.0, 2.078, -2.695], [0.0, 6.233, -2.695], [-4.156, 4.156, -1.348], [-4.156, 8.311, -1.348], [0.0, 0.0, -1.348], [0.0, 4.156, -1.348], [0.0, 8.311, -1.348], [-6.233, 4.156, 0.0], [-6.233, 8.311, 0.0], [2.078, 8.311, 0.0], [-2.078, 4.156, 0.0], [-2.078, 8.311, 0.0], [-2.078, 10.389, 1.603], [-6.233, 6.233, 1.603], [2.078, 6.233, 1.603], [-2.078, 2.078, 1.603], [-2.078, 6.233, 1.603], [-4.156, 2.078, 3.206], [-4.156, 6.233, 3.206], [-4.156, 10.389, 3.206], [0.0, 2.078, 3.206], [0.0, 6.233, 3.206], [-4.156, 4.156, 4.554], [-4.156, 8.311, 4.554], [0.0, 0.0, 4.554], [0.0, 4.156, 4.554], [0.0, 8.311, 4.554], [-6.232, 4.214, 5.884], [-6.21, 8.309, 5.927], [2.078, 8.288, 5.906], [-2.081, 4.178, 5.89], [-2.09, 8.249, 5.908], [-2.193, 10.4, 7.379], [-2.101, 2.086, 7.453], [2.156, 6.228, 7.546], [-2.056, 6.193, 7.588], [-6.18, 6.247, 7.583], [-0.126, 10.284, 8.942], [-0.035, 2.213, 9.037], [0.091, 6.065, 9.165], [-4.085, 6.052, 9.188], [-4.112, 10.602, 9.174], [-0.3, 8.265, 10.226], [-4.285, 3.904, 10.448], [-0.009, 0.267, 10.534], [0.016, 4.006, 10.784], [-4.07, 8.922, 10.971], [-6.2, 5.117, 11.434], [-2.253, 3.172, 11.464], [-3.951, 6.599, 11.52], [0.246, 6.385, 11.696], [-1.921, 7.51, 11.78], [-6.242, 7.295, 12.071], [-1.919, 5.254, 12.113], [2.174, 5.333, 12.048], [1.074, 8.375, 12.38], [-1.333, 1.41, 12.43], [-3.01, 10.407, 12.639], [-5.427, 3.606, 12.828], [-7.752, 4.21, 12.989], [-3.569, 2.103, 13.068], [0.277, 2.77, 13.205], [-3.757, 4.938, 13.205], [-0.439, 4.91, 13.626], [-4.611, 7.195, 13.633], [-0.714, 8.026, 13.679], [-4.832, 10.136, 13.851], [1.137, 6.396, 14.091], [-2.987, 8.644, 14.277], [2.829, 8.09, 14.076], [-1.257, 10.121, 14.193], [-6.455, 6.868, 14.84], [-2.245, 4.871, 14.907], [-6.639, 4.573, 14.902], [-2.49, 2.514, 14.935], [-4.591, 5.404, 15.245], [-0.472, 3.275, 15.33], [2.084, 4.882, 15.422], [-2.028, 7.018, 15.376], [-4.034, 9.804, 15.922], [0.174, 7.671, 15.796], [-1.544, 0.865, 16.081], [-5.679, 2.985, 16.108], [0.509, 1.745, 16.509], [-3.643, 3.83, 16.468], [-3.796, 11.927, 16.597], [0.34, 9.819, 16.57], [1.045, 6.054, 17.052], [-3.114, 8.14, 17.013], [-4.846, 6.625, 17.131], [-0.698, 4.563, 17.129], [-5.386, 8.775, 17.546], [-1.225, 6.713, 17.513], [2.652, 7.502, 17.719], [-1.528, 9.579, 17.709], [-6.384, 3.501, 18.212], [-2.238, 1.418, 18.186], [-6.667, 6.451, 18.368], [-2.534, 4.375, 18.329], [1.092, 4.434, 18.742], [-3.07, 6.528, 18.712], [-4.81, 5.001, 18.839], [-0.65, 2.918, 18.796], [-4.084, 11.577, 19.388], [0.05, 9.471, 19.326], [-4.258, 9.266, 19.427], [-0.1, 7.198, 19.401], [-2.219, 10.096, 19.826], [1.951, 8.062, 19.828], [0.265, 1.289, 19.984], [-3.889, 3.331, 19.932], [-5.831, 6.193, 20.467], [-1.686, 4.128, 20.388], [0.888, 5.664, 20.59], [-3.287, 7.705, 20.634], [2.899, 6.508, 21.118], [-1.241, 8.573, 21.113], [-5.571, 8.363, 21.097], [-1.422, 6.275, 21.081], [-0.731, 2.549, 21.593], [-4.915, 4.518, 21.562], [-2.504, 11.362, 21.642], [1.702, 9.279, 21.694], [-7.188, 5.207, 22.082], [-3.048, 3.076, 22.002], [0.874, 3.954, 22.251], [-3.32, 5.95, 22.161]]}}], "notes_on_the_results": {"notes": ["the search could add or remove atoms at the chemical potentials given, as if from a reservoir, and the interface energy includes what that gained; had the two crystals been their only source, with pure elements left over or the alloy's proportions shifted, the same cells would give 1.39 J/m², or less if those elements reacted in turn", "along (001) this ordered alloy is a stack of pure planes, and the search tried only three of each face's four endings, so which parent compound's layer meets the contact, and a surplus of up to a plane, may come from that limit or from only a slight preference"]}, "run_times": ["structure search with the learned potential PET-MAD, 4 runs (181 to 198 atoms): 995 to 1,154 s each on 16 vCPUs (AMD EPYC).", "r²SCAN relaxation in our DFT code, 4 runs (181 to 198 atoms): 343 to 762 s each on 16 vCPUs (AMD EPYC, Intel Xeon).", "r²SCAN single point in our DFT code (196 atoms): 663 s on 60 vCPUs (Intel Xeon).", "r²SCAN single point in our DFT code, 3 runs (181 to 198 atoms): 188 to 416 s each on 60 vCPUs (Intel Xeon)."]}